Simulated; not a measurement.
{"formula": "LiH", "space_group": "Fm-3m", "property": "the elastic constants, and the bulk, shear and Young's moduli, in a hybrid", "method": {"name": "small strains in a hybrid, starting from the crystal as relaxed in r²SCAN0", "program": "dft", "run_in": "r²SCAN0", "as_run": ["The DFT code strained the relaxed crystal in r²SCAN0. Its stresses are corrected for a coarse k-mesh by runs of r²SCAN."], "in_general": "The crystal is strained slightly along each independent direction, in the hybrid that relaxed it and its own magnetic order. Each cell's atoms are relaxed on a coarse k-mesh, and r²SCAN's change of stress on a fine one corrects for that, except in a magnetic or correlated insulator, or where a strain nearly closes r²SCAN's gap. The moduli are Hill's means at 0 K. The DFT code relaxes the crystal and each strained cell's atoms, and gives the stresses. Our own scripts combine them and fit the constants."}, "notes": ["The DFT code strained the relaxed crystal in r²SCAN0. Its stresses are corrected for a coarse k-mesh by runs of r²SCAN."], "values": {"bulk_modulus_in_GPa": 37, "shear_modulus_in_GPa": 46, "Young's_modulus_in_GPa": 97}, "structure": {"cell": {"a": 3.993}, "sites": [["Li", "4a", 0, 0, 0], ["H", "4b", 0.5, 0.5, 0.5]], "relaxed_in": "r²SCAN0", "starting_structure": "a measured one, of the deuterated compound, from the Crystallography Open Database"}, "notes_on_the_results": {"notes": ["Elastic constants in GPa (atoms relaxed under strains of about 1%): C₁₁ = 86.3, C₁₂ = 12.4, C₄₄ = 53.1.", "A polycrystal, by Hill's mean: bulk modulus 37.0 GPa, shear modulus 45.9 GPa, Young's modulus 97.5 GPa, Poisson's ratio 0.06.", "Held at the hybrid's lattice and not its own, and with its atoms relaxed, r²SCAN gives a bulk modulus of 37.4 GPa and a shear modulus of 45.3 GPa."]}, "run_times": {"this_calculation": ["r²SCAN relaxation in a fixed cell for the elastic constants, 3 runs (2 atoms, 10×10×10 k-mesh, 1 step): 1 s each on 4 vCPUs (AMD EPYC), summing to 3 s.", "r²SCAN0 relaxation in a fixed cell for the elastic constants, 2 runs (2 atoms, 6×6×6 k-mesh, 1 step): 3 s each on 16 vCPUs (AMD EPYC).", "r²SCAN single point for the elastic constants, 4 runs (2 atoms): from 1 s (6×6×6 k-mesh) to 1 s (10×10×10 k-mesh) on 4 vCPUs (AMD EPYC), summing to 4 s.", "Together these used 2.1 vCPU-minutes."]}}